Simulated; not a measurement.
{"material": "amorphous Ga₀.₈Ti₀.₂O₁.₆ on 4H-SiC", "family": "amorphous insulators on GaN and silicon carbide", "design": {"channel": "4H-SiC", "host": "Ga", "guest": "Ti", "share": 0.2, "nitrogen": 0}, "what": "one periodic stack of amorphous Ga₀.₈Ti₀.₂O₁.₆ and 4H-SiC(0001), with two interfaces", "formula": "Ga32Ti8C120H24O76Si120", "method": "Quenched from the melt with the learned potential PET-MAD, and partly relaxed in r²SCAN with the channel's inner planes held. The barriers use this stack's line-up, HSE06 edges for the channel, and dielectric-dependent PBE0 edges for the vibrating glass. The channel is two mirrored halves, whose backs are capped with hydrogen and face each other across a gap.", "check_against_measurements": {"summary": "Barriers for holes were compared with 18 photoemission values from three groups, mostly of simple oxides on GaN. A change of insulator within one group's values was 0.63 eV off, against 1.03 eV for predicting no change, but among the metal oxides alone it was hardly better than predicting no change. Barriers for electrons failed the same check (1.6 eV off, no better than no change), and oxynitrides, the interface's own dipole and the other properties are unchecked.", "properties": {"barrier for holes": {"bar": "missed, with an error in a change of 0.63 eV, where 0.5 was allowed and predicting no change gives 1.03", "least_change_taken_as_resolved": "0.65 eV"}}, "failed": {"barrier for electrons": "an error in a change of 1.63 eV, against a bar of 0.50 and 1.60 for predicting no change"}}, "known_limit": "Against 12 measured cases on GaN and SiC, ten of this method's conduction edges were within about 0.8 eV, as often high as low. MgO's was about 3 eV too low, and that of an oxide of Al and Ti 1.5 eV too high. So a change in the barrier for electrons between insulators was no better than predicting none.", "caveats": ["By our own rule, a cell is partly crystallised if its cations' strongest Bragg peak is over half a perfect crystal's. Glassy ones have 0.15 to 0.4 of it, and some lie between.", "The hybrid's gaps of these glasses can miss those of real films by about 2 eV either way. Silica's is 9.9 eV against a measured 8.9 (Afanas'ev and Stesmans, 2000), and MgO's barriers on GaN are 2.3 eV for holes and 0.1 for electrons, against a measured 1.2 and 2.8 (Supardan and colleagues, 2019)."], "quench_ps": 13.8, "partly_crystallised": false, "strongest_bragg_peak_of_the_cations": 0.224, "barriers_ev": {"electrons": -0.344, "holes": 2.221}, "r2scan_gap_at_one_k_point_ev": 1.732, "largest_force_left_ev_angstrom": 0.108, "structure_from_learned_potential": {"lattice_angstrom": [[9.228, 5.328, 0.0], [-9.228, 5.328, 0.0], [0.0, 0.0, 45.18]], "sites_fractional": [["Si", 0.9998, 0.5034, 0.6065], ["Si", 0.1673, 0.8388, 0.6058], ["Si", 0.9987, 0.0009, 0.6073], ["Si", 0.1658, 0.3351, 0.6074], ["Si", 0.3324, 0.6698, 0.6067], ["Si", 0.3352, 0.169, 0.607], ["Si", 0.4977, 0.4978, 0.6053], ["Si", 0.6657, 0.8326, 0.606], ["Si", 0.5007, 0.9999, 0.606], ["Si", 0.6679, 0.3373, 0.6072], ["Si", 0.8321, 0.6704, 0.6061], ["Si", 0.8339, 0.1648, 0.6079], ["C", 0.1669, 0.6703, 0.5927], ["C", 0.3347, 0.0026, 0.5925], ["C", 0.1668, 0.1673, 0.5936], ["C", 0.3322, 0.5023, 0.5929], ["C", 0.5003, 0.8338, 0.5924], ["C", 0.4996, 0.3327, 0.5922], ["C", 0.665, 0.6665, 0.5921], ["C", 0.8329, 0.999, 0.5926], ["C", 0.6678, 0.1686, 0.5937], ["C", 0.8334, 0.5034, 0.5928], ["C", 0.9998, 0.8355, 0.5926], ["C", 0.9987, 0.3346, 0.5933], ["Si", 0.1667, 0.6672, 0.5509], ["Si", 0.3336, 0.0006, 0.5508], ["Si", 0.1666, 0.1667, 0.5514], ["Si", 0.3328, 0.5004, 0.5511], ["Si", 0.5001, 0.8333, 0.5507], ["Si", 0.4998, 0.3328, 0.5507], ["Si", 0.6665, 0.6667, 0.5506], ["Si", 0.8334, 0.9999, 0.551], ["Si", 0.6671, 0.1672, 0.5514], ["Si", 0.8332, 0.5004, 0.551], ["Si", 0.9999, 0.8337, 0.5508], ["Si", 0.9995, 0.3334, 0.5514], ["C", 0.1667, 0.5, 0.537], ["C", 0.3333, 0.8333, 0.537], ["C", 0.1667, 1.0, 0.537], ["C", 0.3333, 0.3333, 0.537], ["C", 0.5, 0.6667, 0.537], ["C", 0.5, 0.1667, 0.537], ["C", 0.6667, 0.5, 0.537], ["C", 0.8333, 0.8333, 0.537], ["C", 0.6667, 1.0, 0.537], ["C", 0.8333, 0.3333, 0.537], ["C", 0.0, 0.6667, 0.537], ["C", 0.0, 0.1667, 0.537], ["Si", 0.1667, 0.5, 0.4951], ["Si", 0.3333, 0.8333, 0.4951], ["Si", 0.1667, 1.0, 0.4951], ["Si", 0.3333, 0.3333, 0.4951], ["Si", 0.5, 0.6667, 0.4951], ["Si", 0.5, 0.1667, 0.4951], ["Si", 0.6667, 0.5, 0.4951], ["Si", 0.8333, 0.8333, 0.4951], ["Si", 0.6667, 1.0, 0.4951], ["Si", 0.8333, 0.3333, 0.4951], ["Si", 0.0, 0.6667, 0.4951], ["Si", 0.0, 0.1667, 0.4951], ["C", 0.1667, 0.6667, 0.4811], ["C", 0.3333, 0.0, 0.4811], ["C", 0.1667, 0.1667, 0.4811], ["C", 0.3333, 0.5, 0.4811], ["C", 0.5, 0.8333, 0.4811], ["C", 0.5, 0.3333, 0.4811], ["C", 0.6667, 0.6667, 0.4811], ["C", 0.8333, 0.0, 0.4811], ["C", 0.6667, 0.1667, 0.4811], ["C", 0.8333, 0.5, 0.4811], ["C", 0.0, 0.8333, 0.4811], ["C", 0.0, 0.3333, 0.4811], ["Si", 0.1667, 0.6667, 0.4394], ["Si", 0.3333, 0.0, 0.4394], ["Si", 0.1667, 0.1667, 0.4394], ["Si", 0.3333, 0.5, 0.4394], ["Si", 0.5, 0.8333, 0.4394], ["Si", 0.5, 0.3333, 0.4394], ["Si", 0.6667, 0.6667, 0.4394], ["Si", 0.8333, 0.0, 0.4394], ["Si", 0.6667, 0.1667, 0.4394], ["Si", 0.8333, 0.5, 0.4394], ["Si", 0.0, 0.8333, 0.4394], ["Si", 0.0, 0.3333, 0.4394], ["C", 1.0, 0.5, 0.4256], ["C", 0.1667, 0.8333, 0.4256], ["C", 0.0, 0.0, 0.4256], ["C", 0.1667, 0.3333, 0.4256], ["C", 0.3333, 0.6667, 0.4256], ["C", 0.3333, 0.1667, 0.4256], ["C", 0.5, 0.5, 0.4256], ["C", 0.6667, 0.8333, 0.4256], ["C", 0.5, 1.0, 0.4256], ["C", 0.6667, 0.3333, 0.4256], ["C", 0.8333, 0.6667, 0.4256], ["C", 0.8333, 0.1667, 0.4256], ["Si", 1.0, 0.5, 0.3836], ["Si", 0.1667, 0.8333, 0.3836], ["Si", 0.0, 0.0, 0.3836], ["Si", 0.1667, 0.3333, 0.3836], ["Si", 0.3333, 0.6667, 0.3836], ["Si", 0.3333, 0.1667, 0.3836], ["Si", 0.5, 0.5, 0.3836], ["Si", 0.6667, 0.8333, 0.3836], ["Si", 0.5, 1.0, 0.3836], ["Si", 0.6667, 0.3333, 0.3836], ["Si", 0.8333, 0.6667, 0.3836], ["Si", 0.8333, 0.1667, 0.3836], ["C", 0.1667, 0.6667, 0.3697], ["C", 0.3333, 0.0, 0.3697], ["C", 0.1667, 0.1667, 0.3697], ["C", 0.3333, 0.5, 0.3697], ["C", 0.5, 0.8333, 0.3697], ["C", 0.5, 0.3333, 0.3697], ["C", 0.6667, 0.6667, 0.3697], ["C", 0.8333, 0.0, 0.3697], ["C", 0.6667, 0.1667, 0.3697], ["C", 0.8333, 0.5, 0.3697], ["C", 0.0, 0.8333, 0.3697], ["C", 0.0, 0.3333, 0.3697], ["H", 0.1667, 0.6667, 0.346], ["H", 0.3333, 0.0, 0.346], ["H", 0.1667, 0.1667, 0.346], ["H", 0.3333, 0.5, 0.346], ["H", 0.5, 0.8333, 0.346], ["H", 0.5, 0.3333, 0.346], ["H", 0.6667, 0.6667, 0.346], ["H", 0.8333, 0.0, 0.346], ["H", 0.6667, 0.1667, 0.346], ["H", 0.8333, 0.5, 0.346], ["H", 0.0, 0.8333, 0.346], ["H", 0.0, 0.3333, 0.346], ["Si", 0.0006, 0.5025, 0.9994], ["Si", 0.1676, 0.8364, 0.0009], ["Si", 0.9965, 0.0023, 0.9992], ["Si", 0.1696, 0.3373, 0.9996], ["Si", 0.3362, 0.6707, 0.001], ["Si", 0.3323, 0.1684, 0.0003], ["Si", 0.5015, 0.5045, 0.0003], ["Si", 0.6648, 0.8385, 0.9977], ["Si", 0.4979, 0.0008, 0.9996], ["Si", 0.6658, 0.3345, 0.9999], ["Si", 0.8362, 0.6693, 0.0011], ["Si", 0.8329, 0.166, 0.9983], ["C", 0.1678, 0.6693, 0.014], ["C", 0.3335, 0.0028, 0.0141], ["C", 0.1652, 0.1684, 0.0134], ["C", 0.3348, 0.5028, 0.0141], ["C", 0.5013, 0.837, 0.014], ["C", 0.4991, 0.336, 0.0138], ["C", 0.6685, 0.6717, 0.0129], ["C", 0.831, 0.0003, 0.0136], ["C", 0.6666, 0.1676, 0.0127], ["C", 0.8336, 0.5012, 0.0143], ["C", 0.0009, 0.8368, 0.0137], ["C", 0.0004, 0.3345, 0.0124], ["Si", 0.1668, 0.6671, 0.0557], ["Si", 0.3335, 0.0004, 0.0558], ["Si", 0.1661, 0.1669, 0.0555], ["Si", 0.3335, 0.5002, 0.0559], ["Si", 0.5008, 0.8343, 0.0556], ["Si", 0.4998, 0.3339, 0.0556], ["Si", 0.667, 0.668, 0.0554], ["Si", 0.8325, 0.9998, 0.0553], ["Si", 0.6669, 0.1667, 0.0551], ["Si", 0.8333, 0.5, 0.0558], ["Si", 0.0, 0.8341, 0.0557], ["Si", 0.9998, 0.3332, 0.055], ["C", 0.1667, 0.5, 0.0695], ["C", 0.3333, 0.8333, 0.0695], ["C", 0.1667, 1.0, 0.0695], ["C", 0.3333, 0.3333, 0.0695], ["C", 0.5, 0.6667, 0.0695], ["C", 0.5, 0.1667, 0.0695], ["C", 0.6667, 0.5, 0.0695], ["C", 0.8333, 0.8333, 0.0695], ["C", 0.6667, 1.0, 0.0695], ["C", 0.8333, 0.3333, 0.0695], ["C", 0.0, 0.6667, 0.0695], ["C", 0.0, 0.1667, 0.0695], ["Si", 0.1667, 0.5, 0.1115], ["Si", 0.3333, 0.8333, 0.1115], ["Si", 0.1667, 1.0, 0.1115], ["Si", 0.3333, 0.3333, 0.1115], ["Si", 0.5, 0.6667, 0.1115], ["Si", 0.5, 0.1667, 0.1115], ["Si", 0.6667, 0.5, 0.1115], ["Si", 0.8333, 0.8333, 0.1115], ["Si", 0.6667, 1.0, 0.1115], ["Si", 0.8333, 0.3333, 0.1115], ["Si", 0.0, 0.6667, 0.1115], ["Si", 0.0, 0.1667, 0.1115], ["C", 0.1667, 0.6667, 0.1254], ["C", 0.3333, 0.0, 0.1254], ["C", 0.1667, 0.1667, 0.1254], ["C", 0.3333, 0.5, 0.1254], ["C", 0.5, 0.8333, 0.1254], ["C", 0.5, 0.3333, 0.1254], ["C", 0.6667, 0.6667, 0.1254], ["C", 0.8333, 0.0, 0.1254], ["C", 0.6667, 0.1667, 0.1254], ["C", 0.8333, 0.5, 0.1254], ["C", 0.0, 0.8333, 0.1254], ["C", 0.0, 0.3333, 0.1254], ["Si", 0.1667, 0.6667, 0.1672], ["Si", 0.3333, 0.0, 0.1672], ["Si", 0.1667, 0.1667, 0.1672], ["Si", 0.3333, 0.5, 0.1672], ["Si", 0.5, 0.8333, 0.1672], ["Si", 0.5, 0.3333, 0.1672], ["Si", 0.6667, 0.6667, 0.1672], ["Si", 0.8333, 0.0, 0.1672], ["Si", 0.6667, 0.1667, 0.1672], ["Si", 0.8333, 0.5, 0.1672], ["Si", 0.0, 0.8333, 0.1672], ["Si", 0.0, 0.3333, 0.1672], ["C", 1.0, 0.5, 0.181], ["C", 0.1667, 0.8333, 0.181], ["C", 0.0, 0.0, 0.181], ["C", 0.1667, 0.3333, 0.181], ["C", 0.3333, 0.6667, 0.181], ["C", 0.3333, 0.1667, 0.181], ["C", 0.5, 0.5, 0.181], ["C", 0.6667, 0.8333, 0.181], ["C", 0.5, 1.0, 0.181], ["C", 0.6667, 0.3333, 0.181], ["C", 0.8333, 0.6667, 0.181], ["C", 0.8333, 0.1667, 0.181], ["Si", 1.0, 0.5, 0.2229], ["Si", 0.1667, 0.8333, 0.2229], ["Si", 0.0, 0.0, 0.2229], ["Si", 0.1667, 0.3333, 0.2229], ["Si", 0.3333, 0.6667, 0.2229], ["Si", 0.3333, 0.1667, 0.2229], ["Si", 0.5, 0.5, 0.2229], ["Si", 0.6667, 0.8333, 0.2229], ["Si", 0.5, 1.0, 0.2229], ["Si", 0.6667, 0.3333, 0.2229], ["Si", 0.8333, 0.6667, 0.2229], ["Si", 0.8333, 0.1667, 0.2229], ["C", 0.1667, 0.6667, 0.2369], ["C", 0.3333, 0.0, 0.2369], ["C", 0.1667, 0.1667, 0.2369], ["C", 0.3333, 0.5, 0.2369], ["C", 0.5, 0.8333, 0.2369], ["C", 0.5, 0.3333, 0.2369], ["C", 0.6667, 0.6667, 0.2369], ["C", 0.8333, 0.0, 0.2369], ["C", 0.6667, 0.1667, 0.2369], ["C", 0.8333, 0.5, 0.2369], ["C", 0.0, 0.8333, 0.2369], ["C", 0.0, 0.3333, 0.2369], ["H", 0.1667, 0.6667, 0.2606], ["H", 0.3333, 0.0, 0.2606], ["H", 0.1667, 0.1667, 0.2606], ["H", 0.3333, 0.5, 0.2606], ["H", 0.5, 0.8333, 0.2606], ["H", 0.5, 0.3333, 0.2606], ["H", 0.6667, 0.6667, 0.2606], ["H", 0.8333, 0.0, 0.2606], ["H", 0.6667, 0.1667, 0.2606], ["H", 0.8333, 0.5, 0.2606], ["H", 0.0, 0.8333, 0.2606], ["H", 0.0, 0.3333, 0.2606], ["Ga", 0.9294, 0.2111, 0.7349], ["Ti", 0.9915, 0.9355, 0.7333], ["Ti", 0.1457, 0.9552, 0.7966], ["O", 0.3776, 0.4052, 0.7976], ["Ga", 0.0798, 0.9938, 0.885], ["O", 0.6576, 0.9914, 0.6895], ["Ti", 0.7754, 0.6775, 0.887], ["Ga", 0.47, 0.0419, 0.7811], ["Ga", 0.669, 0.1778, 0.698], ["O", 0.0394, 0.3766, 0.7562], ["O", 0.1622, 0.8362, 0.9639], ["O", 0.9373, 0.0513, 0.7493], ["O", 0.168, 0.3348, 0.6425], ["O", 0.5229, 0.2314, 0.7803], ["O", 0.8756, 0.7691, 0.7515], ["O", 0.0085, 0.1544, 0.9169], ["Ga", 0.855, 0.0388, 0.6723], ["O", 0.7768, 0.0266, 0.8397], ["O", 0.0428, 0.7423, 0.8041], ["O", 0.4758, 0.9872, 0.9634], ["O", 0.8913, 0.8694, 0.8985], ["O", 0.6553, 0.8199, 0.6429], ["O", 0.6718, 0.3534, 0.643], ["O", 0.1666, 0.5151, 0.6933], ["Ti", 0.0043, 0.8422, 0.6712], ["O", 0.1647, 0.976, 0.7566], ["Ga", 0.4337, 0.4282, 0.8819], ["O", 0.2607, 0.5995, 0.8056], ["Ga", 0.2505, 0.8745, 0.7258], ["O", 0.8793, 0.8847, 0.6934], ["O", 0.209, 0.0617, 0.916], ["O", 0.585, 0.7772, 0.7399], ["O", 0.5227, 0.8019, 0.845], ["Ga", 0.3544, 0.0119, 0.6655], ["Ga", 0.3532, 0.6263, 0.8442], ["O", 0.6584, 0.8507, 0.961], ["Ga", 0.6228, 0.974, 0.8699], ["O", 0.9726, 0.9382, 0.81], ["Ga", 0.4979, 0.8286, 0.6693], ["O", 0.6585, 0.3394, 0.9641], ["O", 0.3275, 0.6845, 0.6431], ["Ga", 0.4435, 0.5432, 0.7195], ["O", 0.3054, 0.5229, 0.7466], ["Ga", 0.2118, 0.4259, 0.7829], ["O", 0.2033, 0.945, 0.8631], ["O", 0.9883, 0.0082, 0.963], ["O", 0.8279, 0.687, 0.6428], ["Ga", 0.3098, 0.9966, 0.9409], ["O", 0.8342, 0.1489, 0.6432], ["O", 0.3675, 0.666, 0.9107], ["Ga", 0.0051, 0.6646, 0.9446], ["Ga", 0.1883, 0.2016, 0.9368], ["Ga", 0.6457, 0.886, 0.8131], ["O", 0.3108, 0.4493, 0.8555], ["Ga", 0.2377, 0.7342, 0.8966], ["O", 0.5269, 0.0661, 0.8569], ["Ga", 0.4902, 0.3372, 0.6715], ["O", 0.5106, 0.5157, 0.963], ["O", 0.1429, 0.7016, 0.7429], ["O", 0.274, 0.1257, 0.8142], ["O", 0.4913, 0.1684, 0.6895], ["O", 0.9995, 0.1932, 0.697], ["Ga", 0.342, 0.5247, 0.9401], ["O", 0.8283, 0.3511, 0.6947], ["Ga", 0.2589, 0.2806, 0.8326], ["Ga", 0.1592, 0.6524, 0.668], ["O", 0.8404, 0.6619, 0.964], ["Ga", 0.6865, 0.7109, 0.7588], ["O", 0.5125, 0.6732, 0.6876], ["Ti", 0.8497, 0.7104, 0.8115], ["O", 0.3223, 0.8366, 0.6875], ["O", 0.746, 0.5319, 0.9118], ["O", 0.4115, 0.2701, 0.8596], ["Ga", 0.6657, 0.4965, 0.9476], ["O", 0.3521, 0.6732, 0.9648], ["O", 0.0574, 0.6941, 0.9069], ["O", 0.3221, 0.1573, 0.9639], ["O", 0.096, 0.1375, 0.859], ["O", 0.832, 0.1503, 0.9622], ["O", 0.9917, 0.6702, 0.6836], ["O", 0.1487, 0.946, 0.7001], ["O", 0.3191, 0.9256, 0.8077], ["Ti", 0.5386, 0.4054, 0.782], ["O", 0.4878, 0.9825, 0.6423], ["Ga", 0.149, 0.5441, 0.7334], ["O", 0.7334, 0.1475, 0.736], ["Ga", 0.1731, 0.3474, 0.6818], ["O", 0.5872, 0.6129, 0.8812], ["O", 0.7175, 0.5291, 0.7974], ["Ga", 0.6062, 0.9526, 0.7419], ["O", 0.8427, 0.6792, 0.8493], ["O", 0.0994, 0.2656, 0.809], ["O", 0.9896, 0.9891, 0.6438], ["O", 0.3385, 0.3762, 0.9171], ["O", 0.4354, 0.9716, 0.7422], ["Ga", 0.4978, 0.8531, 0.9356], ["Ga", 0.9663, 0.0962, 0.829], ["O", 0.3509, 0.3698, 0.6952], ["Ti", 0.3695, 0.0808, 0.8484], ["O", 0.6038, 0.9797, 0.7849], ["Ga", 0.6442, 0.6487, 0.6642], ["O", 0.6669, 0.9621, 0.9087], ["O", 0.6609, 0.5077, 0.6865], ["O", 0.1699, 0.8588, 0.6428], ["O", 0.1942, 0.3497, 0.963], ["O", 0.3502, 0.1693, 0.6438], ["O", 0.0055, 0.5148, 0.9637], ["O", 0.2264, 0.6895, 0.8564], ["O", 0.0024, 0.5215, 0.6424], ["Ga", 0.8216, 0.4857, 0.6718], ["O", 0.6962, 0.7575, 0.799], ["Ga", 0.1947, 0.7237, 0.8172], ["Ti", 0.8523, 0.0301, 0.9356], ["O", 0.3737, 0.9106, 0.9133], ["O", 0.564, 0.5155, 0.7474], ["O", 0.5023, 0.4909, 0.6412]]}, "structure_after_r2scan": {"lattice_angstrom": [[9.228, 5.328, 0.0], [-9.228, 5.328, 0.0], [0.0, 0.0, 45.18]], "sites_fractional": [["Si", 0.9996, 0.5003, 0.6067], ["Si", 0.1673, 0.8365, 0.6057], ["Si", 0.999, 0.9988, 0.607], ["Si", 0.1663, 0.3324, 0.6074], ["Si", 0.3318, 0.6665, 0.6064], ["Si", 0.3359, 0.1665, 0.607], ["Si", 0.4978, 0.4951, 0.6052], ["Si", 0.6652, 0.8299, 0.6058], ["Si", 0.5006, 0.9971, 0.6062], ["Si", 0.6678, 0.3347, 0.6072], ["Si", 0.8326, 0.6682, 0.606], ["Si", 0.8332, 0.1619, 0.6083], ["C", 0.1662, 0.6678, 0.5929], ["C", 0.3349, 0.0003, 0.5926], ["C", 0.1673, 0.1652, 0.5937], ["C", 0.3323, 0.4997, 0.5929], ["C", 0.5, 0.8315, 0.5924], ["C", 0.4998, 0.3305, 0.5922], ["C", 0.6652, 0.6643, 0.5922], ["C", 0.8328, 0.9971, 0.5928], ["C", 0.6677, 0.1662, 0.594], ["C", 0.8336, 0.5011, 0.593], ["C", 1.0, 0.8335, 0.5926], ["C", 0.9986, 0.3318, 0.5937], ["Si", 0.1665, 0.6668, 0.5509], ["Si", 0.3337, 0.0003, 0.5508], ["Si", 0.1668, 0.1663, 0.5514], ["Si", 0.3328, 0.5, 0.551], ["Si", 0.5001, 0.8329, 0.5507], ["Si", 0.4997, 0.3323, 0.5507], ["Si", 0.6665, 0.6663, 0.5506], ["Si", 0.8333, 0.9996, 0.551], ["Si", 0.6671, 0.1668, 0.5515], ["Si", 0.8332, 0.5001, 0.551], ["Si", 0.9999, 0.8333, 0.5507], ["Si", 0.9994, 0.3327, 0.5515], ["C", 0.1667, 0.5, 0.537], ["C", 0.3333, 0.8333, 0.537], ["C", 0.1667, 1.0, 0.537], ["C", 0.3333, 0.3333, 0.537], ["C", 0.5, 0.6667, 0.537], ["C", 0.5, 0.1667, 0.537], ["C", 0.6667, 0.5, 0.537], ["C", 0.8333, 0.8333, 0.537], ["C", 0.6667, 1.0, 0.537], ["C", 0.8333, 0.3333, 0.537], ["C", 0.0, 0.6667, 0.537], ["C", 0.0, 0.1667, 0.537], ["Si", 0.1667, 0.5, 0.4951], ["Si", 0.3333, 0.8333, 0.4951], ["Si", 0.1667, 1.0, 0.4951], ["Si", 0.3333, 0.3333, 0.4951], ["Si", 0.5, 0.6667, 0.4951], ["Si", 0.5, 0.1667, 0.4951], ["Si", 0.6667, 0.5, 0.4951], ["Si", 0.8333, 0.8333, 0.4951], ["Si", 0.6667, 1.0, 0.4951], ["Si", 0.8333, 0.3333, 0.4951], ["Si", 0.0, 0.6667, 0.4951], ["Si", 0.0, 0.1667, 0.4951], ["C", 0.1667, 0.6667, 0.4811], ["C", 0.3333, 0.0, 0.4811], ["C", 0.1667, 0.1667, 0.4811], ["C", 0.3333, 0.5, 0.4811], ["C", 0.5, 0.8333, 0.4811], ["C", 0.5, 0.3333, 0.4811], ["C", 0.6667, 0.6667, 0.4811], ["C", 0.8333, 0.0, 0.4811], ["C", 0.6667, 0.1667, 0.4811], ["C", 0.8333, 0.5, 0.4811], ["C", 0.0, 0.8333, 0.4811], ["C", 0.0, 0.3333, 0.4811], ["Si", 0.1667, 0.6667, 0.4394], ["Si", 0.3333, 0.0, 0.4394], ["Si", 0.1667, 0.1667, 0.4394], ["Si", 0.3333, 0.5, 0.4394], ["Si", 0.5, 0.8333, 0.4394], ["Si", 0.5, 0.3333, 0.4394], ["Si", 0.6667, 0.6667, 0.4394], ["Si", 0.8333, 0.0, 0.4394], ["Si", 0.6667, 0.1667, 0.4394], ["Si", 0.8333, 0.5, 0.4394], ["Si", 0.0, 0.8333, 0.4394], ["Si", 0.0, 0.3333, 0.4394], ["C", 1.0, 0.5, 0.4256], ["C", 0.1667, 0.8333, 0.4256], ["C", 0.0, 0.0, 0.4256], ["C", 0.1667, 0.3333, 0.4256], ["C", 0.3333, 0.6667, 0.4256], ["C", 0.3333, 0.1667, 0.4256], ["C", 0.5, 0.5, 0.4256], ["C", 0.6667, 0.8333, 0.4256], ["C", 0.5, 1.0, 0.4256], ["C", 0.6667, 0.3333, 0.4256], ["C", 0.8333, 0.6667, 0.4256], ["C", 0.8333, 0.1667, 0.4256], ["Si", 1.0, 0.5, 0.3836], ["Si", 0.1667, 0.8333, 0.3836], ["Si", 0.0, 0.0, 0.3836], ["Si", 0.1667, 0.3333, 0.3836], ["Si", 0.3333, 0.6667, 0.3836], ["Si", 0.3333, 0.1667, 0.3836], ["Si", 0.5, 0.5, 0.3836], ["Si", 0.6667, 0.8333, 0.3836], ["Si", 0.5, 1.0, 0.3836], ["Si", 0.6667, 0.3333, 0.3836], ["Si", 0.8333, 0.6667, 0.3836], ["Si", 0.8333, 0.1667, 0.3836], ["C", 0.1667, 0.6667, 0.3697], ["C", 0.3333, 0.0, 0.3697], ["C", 0.1667, 0.1667, 0.3697], ["C", 0.3333, 0.5, 0.3697], ["C", 0.5, 0.8333, 0.3697], ["C", 0.5, 0.3333, 0.3697], ["C", 0.6667, 0.6667, 0.3697], ["C", 0.8333, 0.0, 0.3697], ["C", 0.6667, 0.1667, 0.3697], ["C", 0.8333, 0.5, 0.3697], ["C", 0.0, 0.8333, 0.3697], ["C", 0.0, 0.3333, 0.3697], ["H", 0.1667, 0.6667, 0.346], ["H", 0.3333, 0.0, 0.346], ["H", 0.1667, 0.1667, 0.346], ["H", 0.3333, 0.5, 0.346], ["H", 0.5, 0.8333, 0.346], ["H", 0.5, 0.3333, 0.346], ["H", 0.6667, 0.6667, 0.346], ["H", 0.8333, 0.0, 0.346], ["H", 0.6667, 0.1667, 0.346], ["H", 0.8333, 0.5, 0.346], ["H", 0.0, 0.8333, 0.346], ["H", 0.0, 0.3333, 0.346], ["Si", 0.9996, 0.501, 0.9992], ["Si", 0.1649, 0.8322, 0.0002], ["Si", 0.9973, 0.0017, 0.9997], ["Si", 0.1691, 0.3351, 0.9996], ["Si", 0.3361, 0.6685, 0.0005], ["Si", 0.3308, 0.1648, 0.0003], ["Si", 0.5012, 0.5022, 0.0002], ["Si", 0.665, 0.8371, 0.9986], ["Si", 0.4966, 0.9985, 0.9999], ["Si", 0.6647, 0.3329, 0.0001], ["Si", 0.8356, 0.6686, 0.0016], ["Si", 0.8324, 0.1663, 0.9991], ["C", 0.1676, 0.667, 0.0136], ["C", 0.3316, 0.9994, 0.014], ["C", 0.1655, 0.1673, 0.0137], ["C", 0.3344, 0.501, 0.0138], ["C", 0.5003, 0.8349, 0.0141], ["C", 0.4977, 0.3337, 0.0137], ["C", 0.6673, 0.6698, 0.0131], ["C", 0.8314, 0.0001, 0.0138], ["C", 0.6655, 0.1662, 0.0129], ["C", 0.8329, 0.4998, 0.0144], ["C", 0.0007, 0.836, 0.0138], ["C", 0.0005, 0.3338, 0.0125], ["Si", 0.1669, 0.6667, 0.0555], ["Si", 0.3329, 0.9996, 0.0557], ["Si", 0.1662, 0.1668, 0.0555], ["Si", 0.3335, 0.4999, 0.0557], ["Si", 0.5004, 0.8338, 0.0557], ["Si", 0.4993, 0.3334, 0.0556], ["Si", 0.6666, 0.6675, 0.0555], ["Si", 0.8326, 0.9997, 0.0555], ["Si", 0.6666, 0.1664, 0.0552], ["Si", 0.8333, 0.4996, 0.0558], ["Si", 0.0002, 0.834, 0.0557], ["Si", 1.0, 0.3332, 0.0551], ["C", 0.1667, 0.5, 0.0695], ["C", 0.3333, 0.8333, 0.0695], ["C", 0.1667, 1.0, 0.0695], ["C", 0.3333, 0.3333, 0.0695], ["C", 0.5, 0.6667, 0.0695], ["C", 0.5, 0.1667, 0.0695], ["C", 0.6667, 0.5, 0.0695], ["C", 0.8333, 0.8333, 0.0695], ["C", 0.6667, 1.0, 0.0695], ["C", 0.8333, 0.3333, 0.0695], ["C", 0.0, 0.6667, 0.0695], ["C", 0.0, 0.1667, 0.0695], ["Si", 0.1667, 0.5, 0.1115], ["Si", 0.3333, 0.8333, 0.1115], ["Si", 0.1667, 1.0, 0.1115], ["Si", 0.3333, 0.3333, 0.1115], ["Si", 0.5, 0.6667, 0.1115], ["Si", 0.5, 0.1667, 0.1115], ["Si", 0.6667, 0.5, 0.1115], ["Si", 0.8333, 0.8333, 0.1115], ["Si", 0.6667, 1.0, 0.1115], ["Si", 0.8333, 0.3333, 0.1115], ["Si", 0.0, 0.6667, 0.1115], ["Si", 0.0, 0.1667, 0.1115], ["C", 0.1667, 0.6667, 0.1254], ["C", 0.3333, 0.0, 0.1254], ["C", 0.1667, 0.1667, 0.1254], ["C", 0.3333, 0.5, 0.1254], ["C", 0.5, 0.8333, 0.1254], ["C", 0.5, 0.3333, 0.1254], ["C", 0.6667, 0.6667, 0.1254], ["C", 0.8333, 0.0, 0.1254], ["C", 0.6667, 0.1667, 0.1254], ["C", 0.8333, 0.5, 0.1254], ["C", 0.0, 0.8333, 0.1254], ["C", 0.0, 0.3333, 0.1254], ["Si", 0.1667, 0.6667, 0.1672], ["Si", 0.3333, 0.0, 0.1672], ["Si", 0.1667, 0.1667, 0.1672], ["Si", 0.3333, 0.5, 0.1672], ["Si", 0.5, 0.8333, 0.1672], ["Si", 0.5, 0.3333, 0.1672], ["Si", 0.6667, 0.6667, 0.1672], ["Si", 0.8333, 0.0, 0.1672], ["Si", 0.6667, 0.1667, 0.1672], ["Si", 0.8333, 0.5, 0.1672], ["Si", 0.0, 0.8333, 0.1672], ["Si", 0.0, 0.3333, 0.1672], ["C", 1.0, 0.5, 0.181], ["C", 0.1667, 0.8333, 0.181], ["C", 0.0, 0.0, 0.181], ["C", 0.1667, 0.3333, 0.181], ["C", 0.3333, 0.6667, 0.181], ["C", 0.3333, 0.1667, 0.181], ["C", 0.5, 0.5, 0.181], ["C", 0.6667, 0.8333, 0.181], ["C", 0.5, 1.0, 0.181], ["C", 0.6667, 0.3333, 0.181], ["C", 0.8333, 0.6667, 0.181], ["C", 0.8333, 0.1667, 0.181], ["Si", 1.0, 0.5, 0.2229], ["Si", 0.1667, 0.8333, 0.2229], ["Si", 0.0, 0.0, 0.2229], ["Si", 0.1667, 0.3333, 0.2229], ["Si", 0.3333, 0.6667, 0.2229], ["Si", 0.3333, 0.1667, 0.2229], ["Si", 0.5, 0.5, 0.2229], ["Si", 0.6667, 0.8333, 0.2229], ["Si", 0.5, 1.0, 0.2229], ["Si", 0.6667, 0.3333, 0.2229], ["Si", 0.8333, 0.6667, 0.2229], ["Si", 0.8333, 0.1667, 0.2229], ["C", 0.1667, 0.6667, 0.2369], ["C", 0.3333, 0.0, 0.2369], ["C", 0.1667, 0.1667, 0.2369], ["C", 0.3333, 0.5, 0.2369], ["C", 0.5, 0.8333, 0.2369], ["C", 0.5, 0.3333, 0.2369], ["C", 0.6667, 0.6667, 0.2369], ["C", 0.8333, 0.0, 0.2369], ["C", 0.6667, 0.1667, 0.2369], ["C", 0.8333, 0.5, 0.2369], ["C", 0.0, 0.8333, 0.2369], ["C", 0.0, 0.3333, 0.2369], ["H", 0.1667, 0.6667, 0.2606], ["H", 0.3333, 0.0, 0.2606], ["H", 0.1667, 0.1667, 0.2606], ["H", 0.3333, 0.5, 0.2606], ["H", 0.5, 0.8333, 0.2606], ["H", 0.5, 0.3333, 0.2606], ["H", 0.6667, 0.6667, 0.2606], ["H", 0.8333, 0.0, 0.2606], ["H", 0.6667, 0.1667, 0.2606], ["H", 0.8333, 0.5, 0.2606], ["H", 0.0, 0.8333, 0.2606], ["H", 0.0, 0.3333, 0.2606], ["Ga", 0.9396, 0.1996, 0.7351], ["Ti", 0.0045, 0.926, 0.7325], ["Ti", 0.1587, 0.9353, 0.7958], ["O", 0.3936, 0.3834, 0.7969], ["Ga", 0.0948, 0.9738, 0.8834], ["O", 0.6525, 0.9769, 0.6911], ["Ti", 0.8014, 0.6496, 0.8863], ["Ga", 0.4874, 0.02, 0.78], ["Ga", 0.6714, 0.1678, 0.6989], ["O", 0.0529, 0.3637, 0.7567], ["O", 0.1562, 0.8264, 0.9633], ["O", 0.9552, 0.0438, 0.7493], ["O", 0.1686, 0.3295, 0.6426], ["O", 0.5343, 0.2085, 0.7799], ["O", 0.8919, 0.7564, 0.7502], ["O", 0.0014, 0.1401, 0.9167], ["Ga", 0.8725, 0.0383, 0.6708], ["O", 0.791, 0.008, 0.8385], ["O", 0.0578, 0.7234, 0.804], ["O", 0.475, 0.9821, 0.9637], ["O", 0.9028, 0.8424, 0.8917], ["O", 0.6546, 0.8153, 0.6428], ["O", 0.6713, 0.3492, 0.6433], ["O", 0.1706, 0.5068, 0.6939], ["Ti", 0.0077, 0.8332, 0.6707], ["O", 0.1784, 0.9624, 0.7558], ["Ga", 0.4383, 0.3989, 0.8837], ["O", 0.2765, 0.5786, 0.8062], ["Ga", 0.2593, 0.8639, 0.7258], ["O", 0.889, 0.8823, 0.6936], ["O", 0.2049, 0.0443, 0.9165], ["O", 0.601, 0.7578, 0.7391], ["O", 0.5435, 0.7783, 0.8454], ["Ga", 0.3557, 0.0062, 0.6656], ["Ga", 0.3674, 0.6084, 0.8451], ["O", 0.6623, 0.8525, 0.9619], ["Ga", 0.6396, 0.9539, 0.8693], ["O", 0.987, 0.9161, 0.8106], ["Ga", 0.4984, 0.821, 0.6682], ["O", 0.6562, 0.337, 0.9643], ["O", 0.3268, 0.6776, 0.643], ["Ga", 0.4589, 0.5388, 0.7194], ["O", 0.3185, 0.5114, 0.7468], ["Ga", 0.2279, 0.4086, 0.7827], ["O", 0.2216, 0.9257, 0.8633], ["O", 0.992, 0.013, 0.9634], ["O", 0.8307, 0.6844, 0.643], ["Ga", 0.3083, 0.9836, 0.9415], ["O", 0.8297, 0.1417, 0.644], ["O", 0.3721, 0.6514, 0.9099], ["Ga", 0.99, 0.6464, 0.9418], ["Ga", 0.1786, 0.1824, 0.9377], ["Ga", 0.6597, 0.8646, 0.8121], ["O", 0.3346, 0.4329, 0.8549], ["Ga", 0.2474, 0.7255, 0.8958], ["O", 0.5403, 0.0416, 0.8557], ["Ga", 0.4957, 0.3307, 0.6706], ["O", 0.5126, 0.5131, 0.9625], ["O", 0.1607, 0.6925, 0.7443], ["O", 0.2855, 0.1035, 0.8142], ["O", 0.4945, 0.1608, 0.6899], ["O", 0.0089, 0.1885, 0.6967], ["Ga", 0.3423, 0.5111, 0.9399], ["O", 0.8262, 0.3436, 0.6954], ["Ga", 0.2757, 0.2618, 0.8321], ["Ga", 0.1607, 0.6412, 0.6683], ["O", 0.8387, 0.6647, 0.9649], ["Ga", 0.7023, 0.6917, 0.7583], ["O", 0.5109, 0.6648, 0.6869], ["Ti", 0.8621, 0.6833, 0.811], ["O", 0.322, 0.8266, 0.6871], ["O", 0.7974, 0.5339, 0.9174], ["O", 0.4209, 0.2444, 0.8607], ["Ga", 0.6722, 0.4983, 0.9481], ["O", 0.3574, 0.6681, 0.9643], ["O", 0.0691, 0.6916, 0.9055], ["O", 0.317, 0.1475, 0.964], ["O", 0.1111, 0.1208, 0.8585], ["O", 0.8306, 0.1552, 0.9627], ["O", 0.9935, 0.6625, 0.6841], ["O", 0.1548, 0.9366, 0.6999], ["O", 0.3335, 0.9059, 0.8066], ["Ti", 0.5526, 0.3837, 0.7802], ["O", 0.4881, 0.9769, 0.6426], ["Ga", 0.1612, 0.5329, 0.7343], ["O", 0.7441, 0.1339, 0.7362], ["Ga", 0.184, 0.3443, 0.6817], ["O", 0.6079, 0.5717, 0.8867], ["O", 0.7334, 0.5074, 0.7948], ["Ga", 0.6171, 0.9333, 0.7374], ["O", 0.8465, 0.6301, 0.8478], ["O", 0.1163, 0.2479, 0.8087], ["O", 0.9903, 0.9864, 0.6439], ["O", 0.3319, 0.3561, 0.9174], ["O", 0.4479, 0.9546, 0.741], ["Ga", 0.4977, 0.8424, 0.9369], ["Ga", 0.9815, 0.0777, 0.8284], ["O", 0.3584, 0.3627, 0.6954], ["Ti", 0.3852, 0.0603, 0.8476], ["O", 0.6146, 0.9515, 0.7831], ["Ga", 0.6447, 0.6433, 0.6635], ["O", 0.6724, 0.9496, 0.9091], ["O", 0.6644, 0.5045, 0.6863], ["O", 0.1699, 0.8564, 0.6428], ["O", 0.1928, 0.3429, 0.9629], ["O", 0.3529, 0.165, 0.644], ["O", 0.0017, 0.5093, 0.9635], ["O", 0.2435, 0.6761, 0.8559], ["O", 0.0016, 0.5149, 0.6429], ["Ga", 0.8236, 0.4784, 0.6718], ["O", 0.7118, 0.7354, 0.7987], ["Ga", 0.2118, 0.7053, 0.8162], ["Ti", 0.8465, 0.0323, 0.9373], ["O", 0.3774, 0.8979, 0.9142], ["O", 0.5748, 0.498, 0.7466], ["O", 0.5037, 0.486, 0.6411]]}, "definitions": "The barrier for holes is the channel's valence edge less the insulator's, and that for electrons is the insulator's conduction edge less the channel's. By our own rule, the glass's valence edge passes over one filled level for every 20 anions, which in oxides usually puts it 0.2 to 0.7 eV under the highest, and with nitrogen can put it further. Its conduction edge passes over up to as many empty levels that are spread over fewer than ten atoms.", "run_times": ["r²SCAN and HSE06 on the channel's crystal (8 atoms): 8 s on 16 vCPUs (Intel Xeon).", "melt, quench and vibrations of the glass with PET-MAD, 6 runs (117 atoms): 940 to 2,335 s each on 4 vCPUs (AMD EPYC, Intel Xeon).", "r²SCAN relaxation of the glass in the DFT code, 6 runs (117 atoms): 275 to 607 s each on 16 vCPUs (Intel Xeon).", "levels of the glass in the DFT code, once with HSE06 and twice with dielectric-dependent PBE0, 6 runs (117 atoms): 354 to 518 s each on 16 vCPUs (AMD EPYC, Intel Xeon).", "melt and quench of the insulator on the channel with PET-MAD, 10 runs (284 atoms): 1,188 to 1,996 s each on 16 vCPUs (AMD EPYC).", "r²SCAN relaxation of the stack in the DFT code, 10 runs (380 atoms): 210 to 514 s each on 16 vCPUs (Intel Xeon)."]}